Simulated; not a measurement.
{"formula": "PdPtS4", "space_group": "C2/m", "property": "one free layer's structure and bands, and the energy to peel it off the crystal", "method": {"name": "r²SCAN+rVV10, with HSE06 for the gap that is marked so", "program": "dft", "known_error": "In our tests its exfoliation energies lay within the wide scatter of measurements for three crystals and 35% under the one measurement for a fourth, the gaps of 11 monolayers were on average a fifth narrower than tunnelling spectra give on a substrate (which itself narrows them), and the ionisation energies of three dichalcogenides were within 0.15 eV of the usual values on a substrate, so that with the narrow gaps their affinities came out 0.4 to 0.6 eV too large, while wide-gap BN's ionisation energy was 1.5 eV too small. Those tests were all without HSE06."}, "notes": ["X lies along the layer's a, and Y along its b.", "Here k is in the reciprocal vectors of the layer's cell.", "The layer's other figures leave out spin–orbit coupling.", "The shortest contact between the crystal's layers is S–S.", "The layer was relaxed with about 14 Å of vacuum between its images, keeping its symmetry, and wasn't tested for distortions or unstable vibrations. Its cell is converged to about 0.3% by its stress, with any steps made between relaxations in fixed cells.", "The space group and the ground state are the bulk crystal's, as are the sizes of the errors in the later notes, though their warnings about the method hold for the layer too."], "caution": "Some of these results are doubtful; see the notes after them.", "values": {"exfoliation_energy_meV_per_Å2": 19.8, "exfoliation_energy_meV_per_atom": 71, "exfoliation_energy_from_a_better_stacking_meV_per_Å2": 22.3, "layer_band_gap_eV": 1.34, "layer_gap_is_direct": false, "layer_least_direct_gap_eV": 1.45, "layer_valence_top_at": "a point near k = (0.17, 0.5)", "layer_conduction_bottom_at": "Y", "layer_band_gap_hse06_eV": 1.85, "layer_band_gap_with_spin_orbit_eV": 1.29, "layer_ionisation_energy_eV": 6.64, "layer_electron_affinity_eV": 5.3, "layer_magnetic_order": "none", "layer_thickness_between_outermost_nuclei_Å": 2.51, "layer_strain_when_freed_percent": -0.2, "layer_spacing_in_the_crystal_Å": 5.52, "shortest_contact_between_layers_Å": 3.63}, "structure": {"free_layer": {"layer_group_in_its_standard_setting": "p2/m11", "cell": {"a": 3.512, "b": 6.078, "gamma": 90.0}, "columns": ["element", "x", "y", "height_Å"], "atoms": [["Pd", 0.0, 0.0, 0.0], ["Pt", 0.5, 0.5, 0.0], ["S", 0.5, 0.1673, -1.256], ["S", 0.0, 0.6659, -1.254], ["S", 0.0, 0.3341, 1.254], ["S", 0.5, 0.8327, 1.256]], "relaxed_in": "r²SCAN+rVV10"}, "bulk_crystal": {"cell": {"a": 11.218, "b": 3.518, "c": 6.09, "beta": 100.44}, "sites": [["Pd", "2a", 0, 0, 0], ["Pt", "2d", 0, 0.5, 0.5], ["S", "4i", 0.1134, 0, 0.372], ["S", "4i", 0.3864, 0, 0.1294]], "relaxed_in": "r²SCAN+rVV10", "starting_structure": "a calculated one from the Alexandria database"}}, "ground_state": {"method": "r²SCAN+rVV10", "program": "dft", "energy_above_hull_meV_per_atom": 58, "magnetic_order": "none"}, "notes_on_the_results": {"notes": ["By an estimate from runs of rigid layers, the crystal would gain 2.5 meV/Å² by sliding its layers to another stacking.", "Where the edges lie is less sure than the gap, since other valleys may come close.", "In HSE06, by the DFT code, at the same positions and without spin–orbit coupling, the layer's gap is 1.85 eV, indirect by 0.17 eV. The crystal's gap in HSE06 is 1.12 eV.", "In the DFT code's r²SCAN+rVV10, the layer's gap is 1.29 eV with spin–orbit coupling and 1.34 eV without.", "The remaining notes are on the crystal's structure and ground state.", "At its size, the gap in r²SCAN+rVV10 is typically 20 to 40% too narrow, by our tests, and can be under half the real one."]}, "run_times": {"this_property": ["r²SCAN+rVV10 single point, 11 runs (6 atoms): from 7 s (18 k-points) to 25 s (315 k-points) on 4 vCPUs (AMD EPYC), summing to 2.7 min.", "r²SCAN+rVV10 single point (6 atoms, 315 k-points): 7 s on 16 vCPUs (AMD EPYC).", "r²SCAN+rVV10 relaxation in a fixed cell, 4 runs (6 atoms, 45 k-points, cell with vacuum): from 7 s (2 steps) to 11 s (4 steps) on 16 vCPUs (AMD EPYC), summing to 33 s.", "r²SCAN+rVV10 single point with band energies, 2 runs (6 atoms, 28 k-points, bands at 67 k-points, cell with vacuum): 7 to 8 s each on 16 vCPUs (AMD EPYC).", "r²SCAN+rVV10 single point with band energies, 2 runs (6 atoms, 28 k-points, bands at 30 k-points, cell with vacuum): 15 to 16 s each on 4 vCPUs (AMD EPYC).", "HSE06 single point with band energies (6 atoms, 70 k-points, bands at 8 k-points): 23 s on 32 vCPUs (AMD EPYC).", "HSE06 single point with band energies (6 atoms, 128 k-points, bands at 8 k-points): 21 s on 16 vCPUs (AMD EPYC).", "HSE06 single point (6 atoms, 128 k-points): 45 s on 16 vCPUs (AMD EPYC).", "r²SCAN+rVV10+SOC single point with band energies (6 atoms, 18 k-points, bands at 14 k-points): 8 s on 16 vCPUs (AMD EPYC).", "Together these used 60 vCPU-minutes."]}}